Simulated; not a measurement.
{"formula": "Cr2Pt9Sb", "space_group": "P4/mmm", "property": "magnetic ground state among collinear orders", "method": {"name": "r²SCAN", "program": "dft", "known_error": "On metals of V to Ni other than oxides and halides in our tests, it told rightly whether a magnet has a net moment or is an antiferromagnet in 82 of 96, made strong magnets' net moments 14% too large on average, and gave moments to 13 of 22 that have no magnetic order. Its competing phases and elements may have used any of our builds. Put on one zero, their energies agreed within 0.13 meV per atom in nine of ten, but about one magnetic run in fifty ended in another state."}, "notes": ["The moments are spins alone, and a site's is that within a sphere whose radius is about 0.4 of its atom's shortest bond.", "A label such as Pt2 counts that element's sites, in the structure's order.", "The values with spin–orbit coupling rest on a further run, with no atom moved and the spins started along c. All the others leave it out.", "The polarisation is averaged over about 0.1 eV.", "Moments that are too large can reverse the polarisation's sign, as they do in iron.", "r²SCAN puts the magnetic metals Cr, Fe and Co too low in energy beside many of their compounds, so one that has been made can seem unstable, most of all where that element is among its competing phases.", "In our tests r²SCAN made most magnetic metals' net moments too large, a few by over half. A weak moment can be several times too large, and even a large one may not be real."], "caution": "Some of these results are doubtful; see the notes after them.", "values": {"magnetic_order": "ferromagnetic", "kind_of_order_is_decided_in_this_method": false, "net_moment_μB_per_formula_unit": 6.56, "magnetisation_T": 0.41, "site_moments_μB": {"Cr": 3.16, "Pt2": -0.03}, "spin_polarisation_at_fermi_level_percent": 46, "with_spin_orbit": {"sizes_of_spin_moments_μB": {"Cr": 3.17}, "net_spin_moment_μB_per_formula_unit": 6.54}, "without_it_on_the_same_k_points": {"sizes_of_spin_moments_μB": {"Cr": 3.17}, "net_spin_moment_μB_per_formula_unit": 6.68}, "list_of_orders": [{"order": "parallel spins", "energy_meV_per_magnetic_atom": 0}, {"order": "spins opposed in none of the Cr–Cr pairs at 3.76 Å, none at 3.94 Å and all at 8.14 Å", "energy_meV_per_magnetic_atom": 0.1}, {"order": "spins opposed in none of the Cr–Cr pairs at 3.76 Å, 1/4 at 3.94 Å and none at 8.14 Å", "energy_meV_per_magnetic_atom": 36}, {"order": "spins opposed in all of the Cr–Cr pairs at 3.76 Å, all at 3.94 Å and none at 8.14 Å", "energy_meV_per_magnetic_atom": 42}]}, "structure": {"cell": {"a": 3.944, "c": 11.897}, "sites": [["Cr", "2g", 0, 0, 0.3421], ["Pt", "1c", 0.5, 0.5, 0], ["Pt", "2e", 0, 0.5, 0.5], ["Pt", "2h", 0.5, 0.5, 0.3377], ["Pt", "4i", 0, 0.5, 0.1763], ["Sb", "1a", 0, 0, 0]], "relaxed_in": "r²SCAN", "starting_structure": "a calculated one from the Alexandria database"}, "ground_state": {"method": "r²SCAN", "program": "dft", "energy_above_hull_meV_per_atom": 36}, "notes_on_the_results": {"notes": ["By their coarse meshes of k-points, the list's energies can be several meV off.", "The magnetic order is undecided, since the lowest states are too close to rank with confidence. One of them has opposed spins and no net moment, and the values are for another.", "This is the lowest state found from 13 collinear starts. The list's distances and energies, per Cr, are from rougher runs with fewer k-points, on the structure relaxed from parallel spins. With the full k-points, and relaxed only where that promised a gain, the best other state lies 0.3 meV per Cr higher. The list leaves out further states, from +44 up."]}}